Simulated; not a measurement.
{"formula": "KCN", "space_group": "Pmmn", "property": "relaxed structure and ground state", "method": {"name": "r²SCAN", "program": "dft", "in_general": "The crystal is relaxed with density functional theory in a plane-wave PAW code, using r²SCAN, a meta-GGA functional, with spin. DFT starts from a learned potential's guess (PET-MAD or PET-OMat) where that lies near the starting structure, and from the starting structure too where the guess goes far. A few collinear magnetic orders are tried wherever a moment survives, and the relaxation keeps the starting symmetry unless such an order lowers it. All this is at 0 K, for perfectly ordered crystals, without zero-point energy, spin–orbit coupling, a Hubbard U or long-range dispersion forces.", "caveats": ["At room temperature it is cubic, with its CN ions oriented at random. This is the ordered orthorhombic form that it takes when cold."]}, "values": {"volume_Å3_per_atom": 22.57, "density_g_per_cm3": 1.6, "formation_energy_eV_per_atom": -0.377, "cohesive_energy_eV_per_atom": 4.79, "band_gap_eV": 5.68, "least_direct_gap_eV": 5.92, "magnetic_order": "none"}, "structure": {"origin_choice": 2, "cell": {"a": 4.199, "b": 6.085, "c": 5.3}, "sites": [["K", "2a", 0.25, 0.25, 0.225], ["C", "2b", 0.25, 0.75, 0.3593], ["N", "2b", 0.25, 0.75, 0.1387]], "relaxed_in": "r²SCAN", "starting_structure": "a calculated one from the Materials Cloud three-dimensional crystals database, as copied in the data set Massive Atomic Diversity", "before_relaxation": {"space_group": "Pmmn", "origin_choice": 2, "cell": {"a": 4.145, "b": 6.061, "c": 5.267}, "sites": [["K", "2a", 0.25, 0.25, 0.2275], ["C", "2b", 0.25, 0.75, 0.3602], ["N", "2b", 0.25, 0.75, 0.1366]]}}, "notes_on_the_results": {"notes": ["Relaxed KCN: space group Pmmn, 6 atoms in the primitive cell, 22.57 Å³ per atom, 1.60 g/cm³", "Neighbours: K has 4 N (2 at 2.85 and 2 at 3.08 Å) and 4 C (2 at 3.04 and 2 at 3.12 Å) [2 more C at 3.74 Å]. C has 1 N at 1.17 Å and 4 K (2 at 3.04 and 2 at 3.12 Å). N has 1 C at 1.17 Å and 4 K (2 at 2.85 and 2 at 3.08 Å).", "Formation energy: −0.377 eV per atom, from bcc K (space group Im-3m), graphite (space group P6_3/mmc) and N₂ molecules.", "Cohesive energy: 4.79 eV per atom, from free atoms. The elements' own are K 0.85, C 7.61, N 4.79.", "Magnetism: no moments survive from a start with parallel spins.", "Band gap (r²SCAN): 5.68 eV, indirect, from the zone-boundary point k = (0, 0, 0.5) to Γ. The least direct gap is 5.92 eV, at a point near k = (0, 0, 0.27). Here k is in the reciprocal axes of the conventional cell."]}, "run_times": {"this_calculation": ["r²SCAN single point, 2 runs (6 atoms): 4 s (72 k-points, spin-polarised) and 4 s (280 k-points) on 4 vCPUs (AMD EPYC).", "r²SCAN relaxation (6 atoms, 72 k-points, 5 steps): 4 s on 4 vCPUs (AMD EPYC).", "r²SCAN single point with band energies, 3 runs (6 atoms, 72 k-points): from 3 s (bands at 7 k-points) to 6 s (bands at 111 k-points) on 4 vCPUs (AMD EPYC), summing to 13 s.", "Together these used 1.7 vCPU-minutes."]}}